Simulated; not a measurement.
{"formula": "Hf3CPN", "space_group": "P-3m1", "property": "orbital make-up of the electronic states", "method": {"name": "r²SCAN, with Löwdin's projections of the states", "program": "our DFT code", "known_error": "In our tests on 61 crystals, our DFT code and VASP agreed within 0.05 eV on a centre and 1 point on a share nine times in ten, but another choice of orbitals often changes a share by 10 to 60% of itself, and typically moves a centre by 0.1 eV, or by 0.3 for an early metal's d and 0.7 for a metal's p."}, "notes": ["Our DFT code projects the states on free atoms' orbitals, made orthogonal by Löwdin's method, and our own script averages over energy, so counts and shares are approximate.", "A shell's centre is the mean energy of the middle 80% of its filled states, over all its element's atoms, and its marks are the means around their 10% and 90% points. Its count includes its share of the bonds, so a formally empty shell has one too.", "What a shell has below the lowest energy that is counted, as in the 2s bands of N, O and F, is left out, so its count can be short.", "Energies are from the Fermi level, and states are counted down to −12 eV. A shell may have gaps between its marks, so its centre is a mean and needn't be a level. Weight in a distant band can pull a mark far out, and the centre too.", "Densities of states are of both spins, and are converged to about 5%, except beside narrow peaks and in dips. Those at the Fermi level are averaged over about 0.1 eV, so beside a steep edge they take in its tail.", "The rest of the states lies in shells that aren't named, such as most elements' outer s, or in no orbital, as between the atoms. Most metals' empty p shells aren't projected on, so their neighbours' counts and shares take in part of that weight.", "These states are calculated without spin–orbit coupling, which would split Hf 5d."], "values": {"filled_shells": {"Hf 5d": {"electrons_per_atom": 2.7, "centre_eV": -3.89, "lower_mark_eV": -8.8, "upper_mark_eV": -0.8}, "C 2p": {"electrons_per_atom": 3.3, "centre_eV": -3.42, "lower_mark_eV": -5.3, "upper_mark_eV": -2.2}, "P 3p": {"electrons_per_atom": 3.8, "centre_eV": -3.74, "lower_mark_eV": -6.0, "upper_mark_eV": -1.4}, "N 2p": {"electrons_per_atom": 4.1, "centre_eV": -5.68, "lower_mark_eV": -7.2, "upper_mark_eV": -4.0}}, "states_at_the_fermi_level_per_eV_per_atom": 0.24, "mean_states_per_eV_per_atom_in_ranges_from_the_fermi_level": {"−1.5 to 0 eV": 0.24, "−0.3 to 0 eV": 0.24, "0 to 0.3 eV": 0.31, "0 to 1.5 eV": 0.31}, "shares_at_the_fermi_level_percent": {"Hf 5d": 78, "N 2p": 9, "P 3p": 6, "C 2p": 3, "the rest": 5}, "states_at_the_fermi_level_per_eV_per_atom_of_its_element": {"Hf 5d": 0.38, "C 2p": 0.043, "P 3p": 0.081, "N 2p": 0.12}}, "structure": {"cell": {"a": 3.349, "c": 17.15}, "sites": [["Hf", "1a", 0, 0, 0], ["Hf", "1b", 0, 0, 0.5], ["Hf", "2d", "1/3", "2/3", 0.1459], ["Hf", "2d", "1/3", "2/3", 0.3516], ["C", "2d", "1/3", "2/3", 0.5796], ["P", "2c", 0, 0, 0.2457], ["N", "2d", "1/3", "2/3", 0.9265]], "relaxed_in": "r²SCAN", "starting_structure": "a calculated one from the Open Quantum Materials Database"}, "ground_state": {"method": "r²SCAN", "program": "our DFT code", "energy_above_hull_meV_per_atom": 112, "magnetic_order": "none"}, "notes_on_the_results": {"notes": ["Within 1.5 eV of the Fermi level the density of states, per eV and atom and averaged over about 0.1 eV, is highest (0.45) at +1.30 eV. Within 1.5 eV of the Fermi level it is lowest (0.20) at +0.90 eV."]}, "run_times": {"this_property": ["Our DFT code, r²SCAN single point with density of states (12 atoms, 432 k-points, 2,116-point k-mesh for the density of states): 34 s on 16 vCPUs (Intel Xeon)."]}}